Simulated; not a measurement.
{"formula": "Mn3Sb4(N2H4)2(OH)2S8", "space_group": "P-1", "property": "infrared spectrum", "method": {"name": "r²SCAN+rVV10, from the harmonic vibrations at Γ and the Born charges, with those charges from Berry phases, and with the electronic permittivity in PBEsol+U (U = 3.9 eV on Mn)", "program": "dft", "known_error": "In our tests of r²SCAN on 200 measured infrared and Raman lines of 41 crystals, half of the frequencies were within 1.6% and nine in ten within 7%, soft ones worst, but no intensity was compared with a measurement; none of those tests was on a magnet."}, "notes": ["By symmetry, the optical modes are 45Ag, seen in Raman spectra alone; and 45Au, seen in infrared spectra alone.", "Only a few kinds of bond are examined in naming a mode's motion, so it may also stretch others.", "The lines are at their harmonic, transverse frequencies. Stability away from Γ wasn't calculated. Intensities are areas, averaged over directions and for a mole of the formula as it's written. A relative one has the largest as 100, and is null where symmetry forbids the line. Only the main shares of the kinetic energy are given.", "Harmonic stretches of bonds to H lie several per cent above the real ones.", "The values leave out spin–orbit coupling.", "The remaining notes are on the crystal's structure and ground state.", "Without a U, the gap in r²SCAN+rVV10 of a compound with moments on an open d shell can be several times too narrow.", "r²SCAN+rVV10 can choose the wrong magnetic order, or give one to a crystal that really has none."], "caution": "Some of these results are doubtful; see the notes after them.", "structure": {"cell": {"a": 6.058, "b": 6.287, "c": 12.287, "alpha": 80.98, "beta": 90.21, "gamma": 82.8}, "sites": [["Mn", "1a", 0, 0, 0], ["Mn", "2i", 0.0584, 0.4711, 0.1297], ["Sb", "2i", 0.1604, 0.2267, 0.4603], ["Sb", "2i", 0.3616, 0.7349, 0.3012], ["O", "2i", 0.1343, 0.2992, 0.9957], ["N", "2i", 0.1995, 0.9309, 0.8525], ["N", "2i", 0.2423, 0.7044, 0.8408], ["H", "2i", 0.1139, 0.0085, 0.7827], ["H", "2i", 0.3142, 0.6947, 0.7661], ["H", "2i", 0.2916, 0.2787, 0.9777], ["H", "2i", 0.3476, 0.9939, 0.8523], ["H", "2i", 0.3606, 0.6325, 0.899], ["S", "2i", 0.0094, 0.3798, 0.6865], ["S", "2i", 0.2325, 0.8236, 0.5526], ["S", "2i", 0.2702, 0.1354, 0.2717], ["S", "2i", 0.3565, 0.7327, 0.1016]], "relaxed_in": "r²SCAN+rVV10", "starting_structure": "a calculated one from the Materials Cloud three-dimensional crystals database, as copied in the data set Massive Atomic Diversity"}, "values": {"infrared_active_lines": 45, "strongest_line_cm-1": 3505, "its_intensity_km_per_mol": 4253, "total_intensity_km_per_mol": 17224, "highest_polar_longitudinal_frequency_cm-1": 3516, "lines": [{"frequency_cm-1": 48, "symmetry": "Au", "relative_intensity": 1, "raman_active": false, "kinetic_energy": "Mn 50%, Sb 29%"}, {"frequency_cm-1": 54, "symmetry": "Ag", "relative_intensity": null, "raman_active": true, "kinetic_energy": "Sb 63%, S 25%"}, {"frequency_cm-1": 60, "symmetry": "Ag", "relative_intensity": null, "raman_active": true, "kinetic_energy": "Sb 75%, S 20%"}, {"frequency_cm-1": 62, "symmetry": "Au", "relative_intensity": 0, "raman_active": false, "kinetic_energy": "Sb 44%, Mn 31%"}, {"frequency_cm-1": 69, "symmetry": "Ag", "relative_intensity": null, "raman_active": true, "kinetic_energy": "Sb 83%, S 16%"}, {"frequency_cm-1": 73, "symmetry": "Au", "relative_intensity": 1, "raman_active": false, "kinetic_energy": "Mn 53%, Sb 25%"}, {"frequency_cm-1": 76, "symmetry": "Au", "relative_intensity": 2, "raman_active": false, "kinetic_energy": "Sb 68%, S 15%"}, {"frequency_cm-1": 77, "symmetry": "Ag", "relative_intensity": null, "raman_active": true, "kinetic_energy": "Sb 73%"}, {"frequency_cm-1": 90, "symmetry": "Au", "relative_intensity": 1, "raman_active": false, "kinetic_energy": "Sb 58%, S 17%, Mn 16%"}, {"frequency_cm-1": 93, "symmetry": "Ag", "relative_intensity": null, "raman_active": true, "kinetic_energy": "Sb 52%, Mn 31%"}, {"frequency_cm-1": 97, "symmetry": "Ag", "relative_intensity": null, "raman_active": true, "kinetic_energy": "Sb 40%, Mn 29%, S 19%"}, {"frequency_cm-1": 98, "symmetry": "Au", "relative_intensity": 3, "raman_active": false, "kinetic_energy": "Sb 45%, Mn 28%, S 21%"}, {"frequency_cm-1": 106, "symmetry": "Au", "relative_intensity": 2, "raman_active": false, "kinetic_energy": "Mn 47%, Sb 20%, N 18%"}, {"frequency_cm-1": 113, "symmetry": "Au", "relative_intensity": 0, "raman_active": false, "kinetic_energy": "Mn 61%, S 15%"}, {"frequency_cm-1": 113, "symmetry": "Ag", "relative_intensity": null, "raman_active": true, "kinetic_energy": "Mn 40%, Sb 24%, S 23%"}, {"frequency_cm-1": 116, "symmetry": "Ag", "relative_intensity": null, "raman_active": true, "kinetic_energy": "S 89%"}, {"frequency_cm-1": 129, "symmetry": "Au", "relative_intensity": 3, "raman_active": false, "kinetic_energy": "S 68%, Sb 17%"}, {"frequency_cm-1": 131, "symmetry": "Ag", "relative_intensity": null, "raman_active": true, "kinetic_energy": "Sb 58%, S 23%"}, {"frequency_cm-1": 136, "symmetry": "Au", "relative_intensity": 3, "raman_active": false, "kinetic_energy": "S 64%"}, {"frequency_cm-1": 139, "symmetry": "Ag", "relative_intensity": null, "raman_active": true, "kinetic_energy": "S 56%, N 20%"}, {"frequency_cm-1": 156, "symmetry": "Ag", "relative_intensity": null, "raman_active": true, "kinetic_energy": "S 63%, Sb 18%"}, {"frequency_cm-1": 157, "symmetry": "Ag", "relative_intensity": null, "raman_active": true, "kinetic_energy": "S 84%"}, {"frequency_cm-1": 159, "symmetry": "Au", "relative_intensity": 12, "raman_active": false, "kinetic_energy": "S 56%"}, {"frequency_cm-1": 163, "symmetry": "Au", "relative_intensity": 3, "raman_active": false, "kinetic_energy": "N 36%, S 24%, H 19%"}, {"frequency_cm-1": 165, "symmetry": "Ag", "relative_intensity": null, "raman_active": true, "kinetic_energy": "N 34%, S 34%"}, {"frequency_cm-1": 175, "symmetry": "Au", "relative_intensity": 1, "raman_active": false, "kinetic_energy": "S 42%, N 20%, Mn 16%"}, {"frequency_cm-1": 175, "symmetry": "Ag", "relative_intensity": null, "raman_active": true, "kinetic_energy": "N 37%, H 27%, S 26%"}, {"frequency_cm-1": 176, "symmetry": "Au", "relative_intensity": 8, "raman_active": false, "kinetic_energy": "S 68%"}, {"frequency_cm-1": 185, "symmetry": "Ag", "relative_intensity": null, "raman_active": true, "kinetic_energy": "Mn 42%, S 31%"}, {"frequency_cm-1": 190, "symmetry": "Au", "relative_intensity": 8, "raman_active": false, "kinetic_energy": "Mn 41%, S 26%"}, {"frequency_cm-1": 205, "symmetry": "Ag", "relative_intensity": null, "raman_active": true, "kinetic_energy": "N 47%, S 28%"}, {"frequency_cm-1": 205, "symmetry": "Au", "relative_intensity": 14, "raman_active": false, "kinetic_energy": "S 61%"}, {"frequency_cm-1": 206, "symmetry": "Ag", "relative_intensity": null, "raman_active": true, "kinetic_energy": "S 34%, N 29%, Mn 18%"}, {"frequency_cm-1": 218, "symmetry": "Au", "relative_intensity": 7, "raman_active": false, "kinetic_energy": "N 36%, S 34%, Mn 17%"}, {"frequency_cm-1": 228, "symmetry": "Au", "relative_intensity": 9, "raman_active": false, "kinetic_energy": "S 45%, N 26%, Mn 19%"}, {"frequency_cm-1": 230, "symmetry": "Ag", "relative_intensity": null, "raman_active": true, "kinetic_energy": "S 66%, Mn 21%"}, {"frequency_cm-1": 248, "symmetry": "Au", "relative_intensity": 10, "raman_active": false, "kinetic_energy": "S 87%"}, {"frequency_cm-1": 254, "symmetry": "Ag", "relative_intensity": null, "raman_active": true, "kinetic_energy": "S 91%"}, {"frequency_cm-1": 271, "symmetry": "Au", "relative_intensity": 19, "raman_active": false, "kinetic_energy": "S 82%"}, {"frequency_cm-1": 274, "symmetry": "Ag", "relative_intensity": null, "raman_active": true, "kinetic_energy": "S 61%"}, {"frequency_cm-1": 290, "symmetry": "Ag", "relative_intensity": null, "raman_active": true, "kinetic_energy": "N 37%, S 32%, O 15%"}, {"frequency_cm-1": 293, "symmetry": "Ag", "relative_intensity": null, "raman_active": true, "kinetic_energy": "S 57%"}, {"frequency_cm-1": 300, "symmetry": "Au", "relative_intensity": 9, "raman_active": false, "kinetic_energy": "S 83%"}, {"frequency_cm-1": 302, "symmetry": "Ag", "relative_intensity": null, "raman_active": true, "kinetic_energy": "O 46%, S 35%", "motion": "stretches Mn–O"}, {"frequency_cm-1": 305, "symmetry": "Au", "relative_intensity": 3, "raman_active": false, "kinetic_energy": "S 60%"}, {"frequency_cm-1": 318, "symmetry": "Ag", "relative_intensity": null, "raman_active": true, "kinetic_energy": "S 75%"}, {"frequency_cm-1": 319, "symmetry": "Au", "relative_intensity": 4, "raman_active": false, "kinetic_energy": "S 38%, O 22%"}, {"frequency_cm-1": 322, "symmetry": "Ag", "relative_intensity": null, "raman_active": true, "kinetic_energy": "S 86%"}, {"frequency_cm-1": 324, "symmetry": "Au", "relative_intensity": 11, "raman_active": false, "kinetic_energy": "S 68%, Sb 16%"}, {"frequency_cm-1": 335, "symmetry": "Au", "relative_intensity": 1, "raman_active": false, "kinetic_energy": "N 37%, O 19%, S 18%"}, {"frequency_cm-1": 340, "symmetry": "Ag", "relative_intensity": null, "raman_active": true, "kinetic_energy": "O 56%, N 23%", "motion": "shifts OH groups"}, {"frequency_cm-1": 342, "symmetry": "Au", "relative_intensity": 10, "raman_active": false, "kinetic_energy": "S 72%"}, {"frequency_cm-1": 344, "symmetry": "Ag", "relative_intensity": null, "raman_active": true, "kinetic_energy": "S 80%"}, {"frequency_cm-1": 352, "symmetry": "Au", "relative_intensity": 8, "raman_active": false, "kinetic_energy": "O 65%, Mn 18%", "motion": "shifts OH groups"}, {"frequency_cm-1": 356, "symmetry": "Ag", "relative_intensity": null, "raman_active": true, "kinetic_energy": "N 49%, H 22%, O 19%", "motion": "turns N₂H₄ groups"}, {"frequency_cm-1": 366, "symmetry": "Au", "relative_intensity": 4, "raman_active": false, "kinetic_energy": "O 38%, N 24%, Mn 19%"}, {"frequency_cm-1": 382, "symmetry": "Au", "relative_intensity": 5, "raman_active": false, "kinetic_energy": "O 42%, N 30%", "motion": "stretches Mn–O"}, {"frequency_cm-1": 408, "symmetry": "Ag", "relative_intensity": null, "raman_active": true, "kinetic_energy": "O 79%", "motion": "shifts OH groups"}, {"frequency_cm-1": 491, "symmetry": "Ag", "relative_intensity": null, "raman_active": true, "kinetic_energy": "H 76%, N 20%", "motion": "turns N₂H₄ groups"}, {"frequency_cm-1": 494, "symmetry": "Au", "relative_intensity": 20, "raman_active": false, "kinetic_energy": "H 75%, N 19%", "motion": "turns N₂H₄ groups"}, {"frequency_cm-1": 570, "symmetry": "Au", "relative_intensity": 1, "raman_active": false, "kinetic_energy": "H 77%, N 22%", "motion": "bends N₂H₄ groups"}, {"frequency_cm-1": 571, "symmetry": "Ag", "relative_intensity": null, "raman_active": true, "kinetic_energy": "H 78%, N 21%", "motion": "bends N₂H₄ groups"}, {"frequency_cm-1": 764, "symmetry": "Ag", "relative_intensity": null, "raman_active": true, "kinetic_energy": "H 94%", "motion": "turns OH groups"}, {"frequency_cm-1": 765, "symmetry": "Au", "relative_intensity": 15, "raman_active": false, "kinetic_energy": "H 93%", "motion": "turns OH groups"}, {"frequency_cm-1": 843, "symmetry": "Au", "relative_intensity": 9, "raman_active": false, "kinetic_energy": "H 94%", "motion": "turns OH groups"}, {"frequency_cm-1": 849, "symmetry": "Ag", "relative_intensity": null, "raman_active": true, "kinetic_energy": "H 96%", "motion": "turns OH groups"}, {"frequency_cm-1": 984, "symmetry": "Au", "relative_intensity": 4, "raman_active": false, "kinetic_energy": "N 88%", "motion": "stretches N–N"}, {"frequency_cm-1": 984, "symmetry": "Ag", "relative_intensity": null, "raman_active": true, "kinetic_energy": "N 88%", "motion": "stretches N–N"}, {"frequency_cm-1": 1152, "symmetry": "Ag", "relative_intensity": null, "raman_active": true, "kinetic_energy": "H 94%", "motion": "bends N₂H₄ groups"}, {"frequency_cm-1": 1153, "symmetry": "Au", "relative_intensity": 10, "raman_active": false, "kinetic_energy": "H 94%", "motion": "bends N₂H₄ groups"}, {"frequency_cm-1": 1163, "symmetry": "Ag", "relative_intensity": null, "raman_active": true, "kinetic_energy": "H 88%", "motion": "bends N₂H₄ groups"}, {"frequency_cm-1": 1164, "symmetry": "Au", "relative_intensity": 7, "raman_active": false, "kinetic_energy": "H 88%", "motion": "bends N₂H₄ groups"}, {"frequency_cm-1": 1284, "symmetry": "Ag", "relative_intensity": null, "raman_active": true, "kinetic_energy": "H 78%, N 22%", "motion": "bends N₂H₄ groups"}, {"frequency_cm-1": 1284, "symmetry": "Au", "relative_intensity": 3, "raman_active": false, "kinetic_energy": "H 78%, N 22%", "motion": "bends N₂H₄ groups"}, {"frequency_cm-1": 1412, "symmetry": "Ag", "relative_intensity": null, "raman_active": true, "kinetic_energy": "H 83%, N 17%", "motion": "bends N₂H₄ groups"}, {"frequency_cm-1": 1413, "symmetry": "Au", "relative_intensity": 2, "raman_active": false, "kinetic_energy": "H 83%, N 17%", "motion": "bends N₂H₄ groups"}, {"frequency_cm-1": 1593, "symmetry": "Ag", "relative_intensity": null, "raman_active": true, "kinetic_energy": "H 95%", "motion": "bends N₂H₄ groups"}, {"frequency_cm-1": 1598, "symmetry": "Au", "relative_intensity": 16, "raman_active": false, "kinetic_energy": "H 95%", "motion": "bends N₂H₄ groups"}, {"frequency_cm-1": 1608, "symmetry": "Au", "relative_intensity": 11, "raman_active": false, "kinetic_energy": "H 93%", "motion": "bends N₂H₄ groups"}, {"frequency_cm-1": 1608, "symmetry": "Ag", "relative_intensity": null, "raman_active": true, "kinetic_energy": "H 93%", "motion": "bends N₂H₄ groups"}, {"frequency_cm-1": 3333, "symmetry": "Ag", "relative_intensity": null, "raman_active": true, "kinetic_energy": "H 96%", "motion": "stretches N–H symmetrically"}, {"frequency_cm-1": 3333, "symmetry": "Au", "relative_intensity": 9, "raman_active": false, "kinetic_energy": "H 96%", "motion": "stretches N–H symmetrically"}, {"frequency_cm-1": 3345, "symmetry": "Au", "relative_intensity": 3, "raman_active": false, "kinetic_energy": "H 95%", "motion": "stretches N–H symmetrically"}, {"frequency_cm-1": 3345, "symmetry": "Ag", "relative_intensity": null, "raman_active": true, "kinetic_energy": "H 95%", "motion": "stretches N–H symmetrically"}, {"frequency_cm-1": 3412, "symmetry": "Au", "relative_intensity": 12, "raman_active": false, "kinetic_energy": "H 92%", "motion": "stretches N–H antisymmetrically"}, {"frequency_cm-1": 3413, "symmetry": "Ag", "relative_intensity": null, "raman_active": true, "kinetic_energy": "H 92%", "motion": "stretches N–H antisymmetrically"}, {"frequency_cm-1": 3441, "symmetry": "Au", "relative_intensity": 18, "raman_active": false, "kinetic_energy": "H 92%", "motion": "stretches N–H antisymmetrically"}, {"frequency_cm-1": 3443, "symmetry": "Ag", "relative_intensity": null, "raman_active": true, "kinetic_energy": "H 92%", "motion": "stretches N–H antisymmetrically"}, {"frequency_cm-1": 3505, "symmetry": "Au", "relative_intensity": 100, "raman_active": false, "kinetic_energy": "H 94%", "motion": "stretches O–H"}, {"frequency_cm-1": 3505, "symmetry": "Ag", "relative_intensity": null, "raman_active": true, "kinetic_energy": "H 94%", "motion": "stretches O–H"}]}, "ground_state": {"method": "r²SCAN+rVV10", "program": "dft", "energy_above_hull_meV_per_atom": 72, "magnetic_order": "antiferromagnetic"}, "notes_on_the_results": {"notes": ["HSE06 gave no electronic permittivity. One of its runs stopped before its end. So PBEsol stood in for HSE06, with a U of 3.9 eV on Mn. In our tests PBEsol+U's value was 8 to 34% above HSE06's in seven magnets, and 81% in one with a narrow gap, so it doesn't compare well with another crystal's in HSE06.", "The Born charges, as means over directions and each element's atoms, are 2.57 for Mn, 2.86 for Sb, −2.16 for O, −0.80 for N, 0.45 for H and −2.02 for S. A line's dipole needn't follow from the mean Born charges, since their principal values run from 1.60 to 3.50 for Mn, from 1.09 to 4.54 for Sb, from −2.83 to −1.75 for O, from −1.08 to −0.58 for N, from 0.13 to 1.45 for H and from −3.21 to −0.70 for S."]}, "run_times": {"this_property": ["r²SCAN+rVV10 finite-difference Γ-point phonons with their ground state (62 atoms, 36 k-points, spin-polarised): 4.0 h on 16 vCPUs (Intel Xeon).", "r²SCAN+rVV10 single point with Berry-phase polarisation, 94 runs (62 atoms, 54 k-points, spin-polarised): 64 s to 5.4 min each on 16 vCPUs, summing to 4.4 h.", "HSE06 single point (62 atoms, 12 k-points, spin-polarised): 2.5 min on 16 vCPUs (AMD EPYC).", "HSE06 DFPT permittivity and Born charges with their ground state, unfinished (62 atoms, 12 k-points, spin-polarised): 20 h on 32 vCPUs (Intel Xeon).", "PBEsol+U single point, 2 runs (62 atoms, spin-polarised): 22 s (12 k-points) and 66 s (54 k-points) on 16 vCPUs (Intel Xeon).", "PBEsol+U single point with band energies, 3 runs (62 atoms, 54 k-points, spin-polarised): from 1.9 min (bands at 15 k-points) to 4.5 min (bands at 61 k-points) on 16 vCPUs (Intel Xeon), summing to 8.8 min.", "PBEsol+U DFPT permittivity and Born charges with their ground state (62 atoms, 36 k-points, further k-points of its own for the field's response, spin-polarised): 20 min on 16 vCPUs (Intel Xeon).", "Together these used 782 vCPU-hours."]}}